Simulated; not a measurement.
{"guest": "Mo", "face": "IrAl(110)", "about": "Mo in place of Ir, from the face inwards. That bears on whether it gathers at the face of a growing film of IrAl, or is buried in it. The face was cut from the crystal with a = 3.01 Å, with Al and Ir outermost.", "method": "Plane-wave PAW DFT in VASP 6.6.1, with its usual datasets at 450 eV. rev-vdW-DF2 made the structures, from the proposals of the learned potential PET-MAD. RPBE, BEEF-vdW and r²SCAN+rVV10 are single points on those, with all lengths scaled to each one's own lattice. The face is an ideal one, in a small cell with no other defect, and energies are electronic unless they say otherwise. The slab is Al24Ir24, 10.8 Å thick with its lowest 16 atoms held, in a cell of 0.51 nm² by 24.1 Å. Its k-mesh is 3×3 for structures and 5×5 for energies, which are extrapolated from a Gaussian smearing of 0.2 eV, and have a dipole correction. The slab's runs have no spin, and each state was tested for a magnet from one start in rev-vdW-DF2. Against rev-vdW-DF2's, lengths are +0.8% in RPBE, +0.5% in BEEF-vdW, -0.5% in r²SCAN+rVV10. The guest is counted from solid Mo, and the atom that it replaces from solid Ir, which needn't be in equilibrium with this compound.", "search": "One Ir atom was replaced in each of 3 of its planes. At each site, PET-MAD relaxed 32 starts up to 1.5 Å off the site, and DFT the lowest one or two that stayed within 2.4 Å of it and left the other atoms on theirs. Any structure in which whole planes of the film had slid was set aside, even if lower, since these values are for the unfaulted film. The guest may be lower between the atoms, on top of the face, or where a neighbour has filled the site, none of which is sought here, and nor is any barrier.", "known_errors": ["Our check against measurements, mostly quoted ones, had only lone atoms in pure metals, with no halogen and only two on a lattice site. It added the interstitials' zero-point energies. For the deepest H's energy against the enthalpy of solution in the bulk, in 14 cases (H), rev-vdW-DF2 was off by a mean 0.11 eV (24% of their mean size), and by 21% in the changes between them, which met our mark. The first figure is 42% in RPBE, 52% in BEEF-vdW and 23% in r²SCAN+rVV10. For the face's state against the deepest, beside the enthalpy of segregation, in 15 cases (C, S, Si and H), rev-vdW-DF2 was off by a mean 0.29 eV (23% of their mean size), and by 56% in the changes between them, which missed our mark. The first figure is 25% in RPBE, 25% in BEEF-vdW and 30% in r²SCAN+rVV10. Those on a lattice site were off by 0.70 eV (50%) and 0.75 eV (79%), against measurements that we had marked beforehand as weak.", "In random samples, the differences between a case's states and tops moved by a mean 0.01 eV (1% of their mean size) and at most 0.10 eV, in 174 cases, with two more k-points each way in rev-vdW-DF2. Lone atoms' formation energies then moved by a mean 0.01 eV (1% of their mean size) and at most 0.14 eV, in 171 cases. The Bader charges' grid wasn't tested.", "Our DFT code, a second code with its own datasets, differed on the energies between states and tops by a mean 0.02 eV (1% of their mean size) and at most 0.14 eV, in 122 cases, and in r²SCAN+rVV10 by a mean 0.02 eV (1% of their mean size) and at most 0.15 eV, in 122 cases. It didn't repeat the formation energies.", "On lattice sites, a larger slab moved those differences in rev-vdW-DF2 by a mean 0.11 eV (13% of their mean size) and at most 0.53 eV, in 18 cases, and the formation energies by a mean 0.09 eV (5% of their mean size) and at most 0.59 eV, in 20 cases.", "Between the atoms, a larger slab moved those differences in rev-vdW-DF2 by a mean 0.08 eV (4% of their mean size) and at most 0.37 eV, in 9 cases, and the formation energies by a mean 0.05 eV (4% of their mean size) and at most 0.20 eV, in 9 cases.", "With three times the starts, on the same potential, 1 of 119 states and 1 of 15 tops were new or over 0.05 eV lower."], "sites": [{"site_under_the_outermost_atoms_Å": 0.3, "the_guest_lies": "in the site", "formation_energy_eV": {"rev-vdW-DF2": 1.96, "RPBE": 1.98, "BEEF-vdW": 2.05, "r²SCAN+rVV10": 2.11, "range": "0.15 eV, 7% of their mean size", "signs": "agree"}, "energy_over_that_at_4.4_Å_eV": {"rev-vdW-DF2": -0.2, "RPBE": -0.15, "BEEF-vdW": -0.05, "r²SCAN+rVV10": -0.28, "range": "0.23 eV, 135% of their mean size", "signs": "agree"}, "in_rev-vdW-DF2": {"move_off_the_site_Å": 0.17, "height_over_the_clean_face's_outermost_atoms_Å": -0.09, "nearest_neighbours_Å": {"Al": [2.69, 2.69, 2.79, 2.79, 2.79, 2.79], "Ir": [2.72, 2.72, 3.06, 3.06]}, "bader_charge_e": -0.02, "largest_move_of_a_film_atom_Å": 0.3, "it_and_its_neighbours_Å": "Mo 0.00 0.00 -0.09; Al 1.19 -0.84 -2.34; Al -1.19 0.85 -2.34; Ir -2.21 1.57 -0.27; Ir 2.21 -1.57 -0.27; Al 2.62 0.96 0.05; Al 0.03 2.79 0.05; Al -0.03 -2.79 0.05; Al -2.62 -0.96 0.05; Ir -1.22 -1.73 -2.30; Ir 1.22 1.73 -2.30"}}, {"site_under_the_outermost_atoms_Å": 2.3, "the_guest_lies": "in the site", "formation_energy_eV": {"rev-vdW-DF2": 2.36, "RPBE": 2.34, "BEEF-vdW": 2.38, "r²SCAN+rVV10": 2.59, "range": "0.25 eV, 10% of their mean size", "signs": "agree"}, "energy_over_that_at_4.4_Å_eV": {"rev-vdW-DF2": 0.2, "RPBE": 0.2, "BEEF-vdW": 0.27, "r²SCAN+rVV10": 0.2, "range": "0.07 eV, 32% of their mean size", "signs": "agree"}, "in_rev-vdW-DF2": {"move_off_the_site_Å": 0.3, "height_over_the_clean_face's_outermost_atoms_Å": -2.06, "nearest_neighbours_Å": {"Ir": [2.5, 2.99, 3.01, 3.01], "Al": [2.62, 2.62, 2.72, 2.72, 2.74, 2.74, 2.79, 2.79]}, "bader_charge_e": -0.32, "largest_move_of_a_film_atom_Å": 0.29, "it_and_its_neighbours_Å": "Mo 0.00 0.00 -2.06; Ir -1.03 -1.46 -0.32; Al 0.10 -2.61 -2.32; Al -2.49 -0.78 -2.32; Al 0.07 2.71 -2.21; Al 2.53 0.97 -2.21; Al -1.15 0.94 -4.37; Al 1.27 -0.77 -4.37; Al 1.49 -0.70 0.19; Al -1.16 1.17 0.19; Ir 1.36 1.92 -0.21; Ir 2.51 -1.62 -2.35; Ir -2.37 1.83 -2.35"}}, {"site_under_the_outermost_atoms_Å": 4.4, "the_guest_lies": "in the site", "formation_energy_eV": {"rev-vdW-DF2": 2.16, "RPBE": 2.13, "BEEF-vdW": 2.1, "r²SCAN+rVV10": 2.39, "range": "0.29 eV, 13% of their mean size", "signs": "agree"}, "in_rev-vdW-DF2": {"move_off_the_site_Å": 0.05, "height_over_the_clean_face's_outermost_atoms_Å": -4.38, "nearest_neighbours_Å": {"Al": [2.6, 2.6, 2.6, 2.6, 2.61, 2.61, 2.63, 2.63], "Ir": [3.01, 3.01, 3.04, 3.04, 3.06, 3.06]}, "bader_charge_e": -1.19, "largest_move_of_a_film_atom_Å": 0.07, "it_and_its_neighbours_Å": "Mo 0.00 0.00 -4.38; Al 0.00 2.60 -4.38; Al 2.45 0.87 -4.38; Al -2.45 -0.87 -4.38; Al 0.00 -2.60 -4.38; Al 1.22 -0.86 -6.52; Al -1.22 0.86 -6.52; Al 1.22 -0.86 -2.22; Al -1.22 0.87 -2.22; Ir -1.24 -1.76 -2.29; Ir 1.25 1.76 -2.29; Ir 2.48 -1.75 -4.42; Ir -2.48 1.75 -4.42; Ir 1.24 1.75 -6.56; Ir -1.24 -1.75 -6.56"}}], "doubts": ["Some of these results are doubtful; see the notes after them."], "notes_on_the_results": {"doubts": ["The state at 0.3 Å may be a magnet, as its test with spin gave no usable energy."]}, "run_times": ["rev-vdW-DF2 single points on a crystal at several volumes in VASP, 3 runs (1 to 2 atoms): 353 to 395 s each on 16 vCPUs (AMD EPYC).", "RPBE single points on a crystal at several volumes in VASP, 3 runs (1 to 2 atoms): 24 to 35 s each on 16 vCPUs (AMD EPYC).", "BEEF-vdW single points on a crystal at several volumes in VASP, 3 runs (1 to 2 atoms): 226 to 438 s each on 16 vCPUs (AMD EPYC, Intel Xeon).", "r²SCAN+rVV10 single points on a crystal at several volumes in VASP, 3 runs (1 to 2 atoms): 80 to 107 s each on 16 vCPUs (AMD EPYC).", "a search with the learned potential PET-MAD, 4 runs (48 atoms): 23 to 67 s each on 16 vCPUs (AMD EPYC, Intel Xeon).", "rev-vdW-DF2 relaxation of a slab in VASP, with the learned potential PET-MAD choosing the steps, 5 runs (48 atoms): 242 to 588 s each on 16 vCPUs (AMD EPYC).", "rev-vdW-DF2 single point on a slab in VASP, with Bader's charges by critic2, 4 runs (48 atoms): 324 to 562 s each on 16 vCPUs (AMD EPYC, Intel Xeon).", "RPBE, BEEF-vdW and r²SCAN+rVV10 single points on a slab in VASP, 4 runs (48 atoms): 905 to 1,904 s each on 16 vCPUs (AMD EPYC, Intel Xeon).", "rev-vdW-DF2 test for spin in VASP, 4 runs (48 atoms): 634 to 802 s each on 16 vCPUs (AMD EPYC, Intel Xeon)."]}